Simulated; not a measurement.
{"formula": "La2MgIn2", "space_group": "C2/m", "property": "magnetic ground state among collinear orders", "method": {"name": "r²SCAN", "program": "dft", "known_error": "On metals with no moment on V to Ni or in an f shell in our tests, it told rightly whether a magnet has a net moment or is an antiferromagnet in 4 of 7, gave moments to 7 of 18 that have no magnetic order, and made weak magnets' moments several times too large. Its competing phases and elements may have used any of our builds. Put on one zero, their energies agreed within 0.13 meV per atom in nine of ten, but about one magnetic run in fifty ended in another state."}, "notes": ["The moments are spins alone, and a site's is that within a sphere whose radius is about 0.4 of its atom's shortest bond.", "A label such as La1 counts that element's sites, in the structure's order.", "The polarisation is averaged over about 0.1 eV."], "caution": "Some of these results are doubtful; see the notes after them.", "values": {"magnetic_order": "ferromagnetic", "kind_of_order_is_decided_in_this_method": false, "net_moment_μB_per_formula_unit": 0.51, "magnetisation_T": 0.039, "site_moments_μB": {"La1": 0.07, "La2": 0.12}, "spin_polarisation_at_fermi_level_percent": 7, "list_of_orders": [{"order": "parallel spins", "energy_meV_per_magnetic_atom": 0}, {"order": "no moments", "energy_meV_per_magnetic_atom": 23}]}, "structure": {"cell": {"a": 11.914, "b": 4.954, "c": 11.614, "beta": 117.65}, "sites": [["La", "4i", 0.013, 0, 0.3301], ["La", "4i", 0.178, 0, 0.0888], ["Mg", "4i", 0.2751, 0, 0.6439], ["In", "4i", 0.3625, 0, 0.4283], ["In", "4i", 0.483, 0, 0.1207]], "relaxed_in": "r²SCAN", "starting_structure": "a calculated one from the Alexandria database"}, "ground_state": {"method": "r²SCAN", "program": "dft", "energy_above_hull_meV_per_atom": 35}, "notes_on_the_results": {"notes": ["By their coarse meshes of k-points, the list's energies can be several meV off.", "The crystal's relaxation moved far from the starting structure.", "The magnetic order is undecided, since a rougher run with opposed spins, which are slight within the atomic spheres, ended near or below parallel spins and wasn't followed up. The values are for the lowest of the other states. DFT often gives a metal weak moments that the real one lacks, so this one's may not be real.", "No state is clearly lower than this one, of those found from seven collinear starts. The list's distances and energies, per La, are from rougher runs with fewer k-points, on the structure relaxed from parallel spins. With the two compared states relaxed and with the full k-points, the best other state lies 15.5 meV per La higher. One rougher run, whose opposed spins are slight within the atomic spheres, ended 1.9 meV per La below parallel spins, and isn't counted among the other states. So parallel spins may lead by less or not at all."]}}